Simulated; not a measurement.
{"formula": "Ba2BeNpSe5", "space_group": "Cmc2_1", "property": "relaxed structure and formation energy", "method": {"name": "r²SCAN+rVV10", "program": "dft", "known_error": "On compounds of Pa to Cm in our tests, with or without rVV10, it missed over 50 measured formation enthalpies by 0.07 to 0.08 eV per atom and 147 volumes by 2.2% on average. Its competing phases and elements may have used any of our builds."}, "notes": ["A learned potential took the relaxation's first steps, and DFT finished it. No distortion of lower symmetry was looked for, except any that an order of spins or orbitals brings, so the crystal may be unstable against one.", "The values with spin–orbit coupling rest on a further run, with no atom moved and the spins started along c. All the others leave it out. With Pa to Cm we haven't tested the coupling's effect on the formation energy against measurement, and it can differ much between functionals and between programs.", "In our tests the cohesive energies of Th to Cm missed by up to 1 eV per atom.", "A label such as Ba1 counts that element's sites, in the structure's order.", "The formation energy is relative to bcc Ba, hcp Be, α-Np and trigonal Se.", "Our list of phases has no other structure of this formula, so none was compared.", "A partly filled 5f shell has several states in r²SCAN, and a calculation can end in one that is up to 0.1 eV per atom above the lowest, with another gap and another ranking of the magnetic orders.", "The moments on neptunium are the spins alone, without the orbital moment, which opposes the spin and is usually as large or larger. The real moments on neptunium, and their order, may be quite different, or they may vanish.", "Neptunium has no stable isotope, so this crystal is radioactive.", "With spin–orbit coupling a gap in r²SCAN+rVV10 is usually too narrow, so it needn't be nearer the real one than the gap without.", "r²SCAN+rVV10 can choose the wrong magnetic order, or give one to a crystal that really has none."], "caution": "Some of these results are doubtful; see the notes after them.", "structure": {"cell": {"a": 4.22, "b": 18.143, "c": 13.343}, "sites": [["Ba", "4a", 0, 0.1164, 0], ["Ba", "4a", 0, 0.1218, 0.3548], ["Be", "4a", 0, 0.4404, 0.2763], ["Np", "4a", 0, 0.1918, 0.6667], ["Se", "4a", 0, 0.0389, 0.6868], ["Se", "4a", 0, 0.3024, 0.0241], ["Se", "4a", 0, 0.3151, 0.3136], ["Se", "4a", 0, 0.343, 0.6762], ["Se", "4a", 0, 0.4999, 0.4164]], "relaxed_in": "r²SCAN+rVV10", "before_relaxation": {"source": "a calculated one from the Alexandria database", "space_group": "Cmc2_1", "cell": {"a": 4.241, "b": 18.474, "c": 13.525}, "sites": [["Ba", "4a", 0, 0.1194, 0], ["Ba", "4a", 0, 0.1195, 0.3569], ["Be", "4a", 0, 0.4352, 0.2759], ["Np", "4a", 0, 0.1928, 0.6689], ["Se", "4a", 0, 0.043, 0.6887], ["Se", "4a", 0, 0.304, 0.0284], ["Se", "4a", 0, 0.3128, 0.3135], ["Se", "4a", 0, 0.3426, 0.6776], ["Se", "4a", 0, 0.4961, 0.4141]]}}, "values": {"formation_energy_eV_per_atom": -1.807, "energy_above_hull_meV_per_atom": 31, "cohesive_energy_eV_per_atom": 4.78, "band_gap_eV": 1.11, "gap_is_direct": false, "least_direct_gap_eV": 1.15, "density_g_per_cm3": 5.95, "volume_Å3_per_atom": 28.38, "magnetic_order": "antiferromagnetic", "kind_of_order_is_decided_in_this_method": true, "net_moment_μB_per_formula_unit": 0.0, "formation_energy_with_spin_orbit_eV_per_atom": -1.803, "band_gap_with_spin_orbit_eV": 0.95, "dimensions_of_bonding": 3, "is_polar": true, "nearest_neighbours_Å": {"Be–Se": 2.16, "Np–Se": 2.75, "Ba–Se": 3.17}, "neighbours": {"Ba1 and Ba2": "8 Se at 3.17 to 3.76 Å [more Se from 4.41 Å]", "Be": "4 Se (1 at 2.16, 1 at 2.33 and 2 at 2.45 Å) [BeSe₄ tetrahedron, uneven bonds, angles 105 to 119°]", "Np": "6 Se at 2.75 to 2.88 Å [NpSe₆ octahedron, angles 84 to 96°]", "Se1": "2 Be at 2.45 Å (119° apart), 1 Np at 2.79 Å and 2 Ba at 3.68 and 3.76 Å", "Se2": "2 Np at 2.84 Å (96° apart) and 3 Ba (2 at 3.38 and 1 at 3.39 Å)", "Se3": "1 Be at 2.33 Å, 2 Np at 2.88 Å and 3 Ba (2 at 3.49 and 1 at 3.55 Å)", "Se4": "1 Np at 2.75 Å and 4 Ba (2 at 3.24 and 2 at 3.25 Å)", "Se5": "1 Be at 2.16 Å and 4 Ba (2 at 3.17 and 2 at 3.19 Å)"}, "shortest_distances_of_other_pairs_Å": {"Be–Np": 3.51, "Ba–Be": 3.8}, "lowest_mixture_of_other_formulas": [{"formula": "Ba4NpSe6", "space_group": "R-3c", "share_of_atoms": 0.407, "formation_energy_eV_per_atom": -2.209, "structure_is_by_analogy": true}, {"formula": "BaNpSe3", "space_group": "Pnma", "share_of_atoms": 0.37, "formation_energy_eV_per_atom": -1.966, "structure_is_from": "Alexandria"}, {"formula": "BeSe", "space_group": "F-43m", "share_of_atoms": 0.222, "formation_energy_eV_per_atom": -0.943, "structure_is_from": "the Materials Project"}], "energy_above_that_mixture_meV_per_atom": 31}, "notes_on_the_results": {"notes": ["The hull is built from a list of measured and predicted phases of these elements, in the same method. Most of those were relaxed by a learned potential and then loosely by DFT, which in a few left the potential's cell as it was. Where a further search of such a phase's structure and magnetic order ended lower and lowers the hull, that result counts.", "Through its 8 Se, Ba1 shares faces with 3 Ba, edges with 3 Ba, 2 Be and 3 Np, and corners with 4 Ba, 2 Be and 3 Np. Through its 8 Se, Ba2 shares faces with 3 Ba, edges with 3 Ba, 2 Be and 3 Np, and corners with 4 Ba, 1 Be and 3 Np. Through its 4 Se, Be shares edges with 4 Ba and 2 Np, and corners with 3 Ba and 2 Be (Be–Se–Be 119°). Through its 6 Se, Np shares edges with 6 Ba, 2 Be and 2 Np, and corners with 6 Ba.", "Its gap is called direct or indirect in the zone of the magnetic cell, which is twice as large as the crystal's primitive cell and folds its bands. r²SCAN puts the filled 5f levels of neptunium too high and the empty ones too low, so the real gap may be much wider than r²SCAN's.", "Its band edges weren't searched for again with spin–orbit coupling, so its gap with that may be too wide."]}, "run_times": {"relaxation_and_ground_state": ["The learned potential PET-OMat, first guess at the structure, which DFT may not use (18 atoms): 9 s on 4 vCPUs (AMD EPYC).", "r²SCAN+rVV10 single point, 4 runs (18 atoms, spin-polarised): from 4.5 min (20 k-points) to 5.8 min (24 k-points, light settings) on 4 vCPUs, summing to 21 min.", "r²SCAN+rVV10 single point, 8 runs (spin-polarised): from 77 s (36 atoms, 10 k-points, light settings) to 7.5 min (18 atoms, 20 k-points, light settings) on 16 vCPUs, summing to 34 min.", "r²SCAN+rVV10 relaxation (18 atoms, 20 k-points, spin-polarised, 8 steps): 6.2 min on 16 vCPUs (Intel Xeon).", "r²SCAN+rVV10 single point with band energies, 3 runs (36 atoms, spin-polarised): from 5.8 min (8 k-points, bands at 13 k-points) to 15 min (40 k-points, bands at 37 k-points) on 16 vCPUs (Intel Xeon), summing to 34 min.", "r²SCAN+rVV10+SOC single point with band energies (36 atoms, 8 k-points, bands at 13 k-points): 40 min on 16 vCPUs (Intel Xeon).", "Together these used 32 vCPU-hours."]}}